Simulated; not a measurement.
{"formula": "Mn2SnSe4", "space_group": "Pnma", "property": "infrared spectrum", "method": {"name": "r²SCAN+rVV10, from the harmonic vibrations at Γ and the Born charges, with those charges from Berry phases, and with the electronic permittivity in PBEsol+U (U = 3.9 eV on Mn)", "program": "dft", "known_error": "In our tests of r²SCAN on 200 measured infrared and Raman lines of 41 crystals, half of the frequencies were within 1.6% and nine in ten within 7%, soft ones worst, but no intensity was compared with a measurement; none of those tests was on a magnet."}, "notes": ["By symmetry, the optical modes are 11Ag + 7B1g + 11B2g + 7B3g, seen in Raman spectra alone; 13B1u + 9B2u + 13B3u, seen in infrared spectra alone; and 10Au, seen in neither.", "Only a few kinds of bond are examined in naming a mode's motion, so it may also stretch others.", "The lines are at their harmonic, transverse frequencies. Stability away from Γ wasn't calculated. Intensities are areas, averaged over directions and for a mole of the formula as it's written. A relative one has the largest as 100, and is null where symmetry forbids the line. Brackets give the direction of the field that is absorbed. Only the main shares of the kinetic energy are given.", "The values leave out spin–orbit coupling.", "The remaining notes are on the crystal's structure and ground state.", "Without a U, the gap in r²SCAN+rVV10 of a compound with moments on an open d shell can be several times too narrow.", "r²SCAN+rVV10 can choose the wrong magnetic order, or give one to a crystal that really has none."], "caution": "Some of these results are doubtful; see the notes after them.", "structure": {"cell": {"a": 13.452, "b": 7.789, "c": 6.496}, "sites": [["Mn", "4a", 0, 0, 0], ["Mn", "4c", 0.2309, 0.25, 0.5009], ["Sn", "4c", 0.4116, 0.25, 0.0801], ["Se", "4c", 0.081, 0.25, 0.244], ["Se", "4c", 0.4078, 0.25, 0.694], ["Se", "8d", 0.1701, 0.0019, 0.7626]], "relaxed_in": "r²SCAN+rVV10", "starting_structure": "a calculated one from the Materials Project"}, "values": {"infrared_active_lines": 35, "strongest_line_cm-1": 150, "its_intensity_km_per_mol": 293, "total_intensity_km_per_mol": 1652, "highest_polar_longitudinal_frequency_cm-1": 269, "lines": [{"frequency_cm-1": 35, "symmetry": "Au", "relative_intensity": null, "raman_active": false, "kinetic_energy": "Se 54%, Mn 25%, Sn 21%"}, {"frequency_cm-1": 39, "symmetry": "B3u (∥ a)", "relative_intensity": 0, "raman_active": false, "kinetic_energy": "Se 53%, Sn 24%, Mn 23%"}, {"frequency_cm-1": 46, "symmetry": "B3g", "relative_intensity": null, "raman_active": true, "kinetic_energy": "Se 44%, Mn 33%, Sn 23%"}, {"frequency_cm-1": 50, "symmetry": "B2u (∥ b)", "relative_intensity": 1, "raman_active": false, "kinetic_energy": "Se 50%, Mn 37%"}, {"frequency_cm-1": 51, "symmetry": "Au", "relative_intensity": null, "raman_active": false, "kinetic_energy": "Se 45%, Sn 29%, Mn 26%"}, {"frequency_cm-1": 52, "symmetry": "Ag", "relative_intensity": null, "raman_active": true, "kinetic_energy": "Se 56%, Mn 22%, Sn 21%"}, {"frequency_cm-1": 54, "symmetry": "Au", "relative_intensity": null, "raman_active": false, "kinetic_energy": "Se 56%, Mn 44%"}, {"frequency_cm-1": 56, "symmetry": "B1g", "relative_intensity": null, "raman_active": true, "kinetic_energy": "Sn 50%, Se 44%"}, {"frequency_cm-1": 60, "symmetry": "B2g", "relative_intensity": null, "raman_active": true, "kinetic_energy": "Sn 56%, Se 38%"}, {"frequency_cm-1": 63, "symmetry": "B1u (∥ c)", "relative_intensity": 0, "raman_active": false, "kinetic_energy": "Sn 53%, Se 39%"}, {"frequency_cm-1": 63, "symmetry": "Ag", "relative_intensity": null, "raman_active": true, "kinetic_energy": "Sn 48%, Se 43%"}, {"frequency_cm-1": 67, "symmetry": "B2u (∥ b)", "relative_intensity": 0, "raman_active": false, "kinetic_energy": "Mn 56%, Se 39%"}, {"frequency_cm-1": 71, "symmetry": "B2u (∥ b)", "relative_intensity": 9, "raman_active": false, "kinetic_energy": "Mn 62%, Se 30%"}, {"frequency_cm-1": 73, "symmetry": "B3g", "relative_intensity": null, "raman_active": true, "kinetic_energy": "Se 61%, Sn 29%"}, {"frequency_cm-1": 74, "symmetry": "B1u (∥ c)", "relative_intensity": 0, "raman_active": false, "kinetic_energy": "Se 51%, Mn 45%"}, {"frequency_cm-1": 76, "symmetry": "B3u (∥ a)", "relative_intensity": 0, "raman_active": false, "kinetic_energy": "Sn 36%, Se 33%, Mn 31%"}, {"frequency_cm-1": 76, "symmetry": "B2g", "relative_intensity": null, "raman_active": true, "kinetic_energy": "Se 55%, Sn 33%"}, {"frequency_cm-1": 78, "symmetry": "Au", "relative_intensity": null, "raman_active": false, "kinetic_energy": "Mn 65%, Se 31%"}, {"frequency_cm-1": 81, "symmetry": "B1u (∥ c)", "relative_intensity": 0, "raman_active": false, "kinetic_energy": "Mn 54%, Se 43%"}, {"frequency_cm-1": 87, "symmetry": "B3u (∥ a)", "relative_intensity": 2, "raman_active": false, "kinetic_energy": "Mn 55%, Se 27%, Sn 17%"}, {"frequency_cm-1": 87, "symmetry": "Ag", "relative_intensity": null, "raman_active": true, "kinetic_energy": "Mn 45%, Se 38%, Sn 17%"}, {"frequency_cm-1": 88, "symmetry": "B1g", "relative_intensity": null, "raman_active": true, "kinetic_energy": "Se 97%"}, {"frequency_cm-1": 88, "symmetry": "B1u (∥ c)", "relative_intensity": 0, "raman_active": false, "kinetic_energy": "Mn 52%, Se 34%"}, {"frequency_cm-1": 89, "symmetry": "B3g", "relative_intensity": null, "raman_active": true, "kinetic_energy": "Se 58%, Mn 37%", "motion": "stretches Mn–Se"}, {"frequency_cm-1": 94, "symmetry": "B2u (∥ b)", "relative_intensity": 3, "raman_active": false, "kinetic_energy": "Se 71%, Mn 17%"}, {"frequency_cm-1": 98, "symmetry": "Ag", "relative_intensity": null, "raman_active": true, "kinetic_energy": "Se 73%, Mn 16%"}, {"frequency_cm-1": 99, "symmetry": "Au", "relative_intensity": null, "raman_active": false, "kinetic_energy": "Se 87%"}, {"frequency_cm-1": 99, "symmetry": "B2g", "relative_intensity": null, "raman_active": true, "kinetic_energy": "Se 74%, Mn 20%"}, {"frequency_cm-1": 101, "symmetry": "B1g", "relative_intensity": null, "raman_active": true, "kinetic_energy": "Se 70%, Mn 28%"}, {"frequency_cm-1": 105, "symmetry": "B3g", "relative_intensity": null, "raman_active": true, "kinetic_energy": "Se 99%"}, {"frequency_cm-1": 107, "symmetry": "Ag", "relative_intensity": null, "raman_active": true, "kinetic_energy": "Se 80%, Mn 17%"}, {"frequency_cm-1": 108, "symmetry": "B2g", "relative_intensity": null, "raman_active": true, "kinetic_energy": "Se 91%"}, {"frequency_cm-1": 109, "symmetry": "B1g", "relative_intensity": null, "raman_active": true, "kinetic_energy": "Se 75%, Mn 23%"}, {"frequency_cm-1": 114, "symmetry": "B2g", "relative_intensity": null, "raman_active": true, "kinetic_energy": "Se 76%, Mn 18%"}, {"frequency_cm-1": 115, "symmetry": "B3u (∥ a)", "relative_intensity": 8, "raman_active": false, "kinetic_energy": "Se 78%, Mn 21%"}, {"frequency_cm-1": 118, "symmetry": "B2u (∥ b)", "relative_intensity": 21, "raman_active": false, "kinetic_energy": "Mn 65%, Se 35%", "motion": "stretches Mn–Se"}, {"frequency_cm-1": 120, "symmetry": "B3u (∥ a)", "relative_intensity": 31, "raman_active": false, "kinetic_energy": "Se 66%, Mn 29%"}, {"frequency_cm-1": 124, "symmetry": "B1u (∥ c)", "relative_intensity": 8, "raman_active": false, "kinetic_energy": "Se 77%, Mn 20%"}, {"frequency_cm-1": 130, "symmetry": "B1g", "relative_intensity": null, "raman_active": true, "kinetic_energy": "Se 70%, Mn 29%", "motion": "stretches Mn–Se"}, {"frequency_cm-1": 131, "symmetry": "Au", "relative_intensity": null, "raman_active": false, "kinetic_energy": "Se 65%, Mn 34%", "motion": "stretches Mn–Se"}, {"frequency_cm-1": 138, "symmetry": "B1u (∥ c)", "relative_intensity": 13, "raman_active": false, "kinetic_energy": "Mn 59%, Se 34%", "motion": "stretches Mn–Se"}, {"frequency_cm-1": 138, "symmetry": "B3g", "relative_intensity": null, "raman_active": true, "kinetic_energy": "Se 84%, Mn 16%", "motion": "stretches Mn–Se"}, {"frequency_cm-1": 138, "symmetry": "Au", "relative_intensity": null, "raman_active": false, "kinetic_energy": "Mn 64%, Se 35%", "motion": "stretches Mn–Se"}, {"frequency_cm-1": 139, "symmetry": "B2u (∥ b)", "relative_intensity": 54, "raman_active": false, "kinetic_energy": "Se 54%, Mn 46%", "motion": "stretches Mn–Se"}, {"frequency_cm-1": 142, "symmetry": "Ag", "relative_intensity": null, "raman_active": true, "kinetic_energy": "Se 80%, Mn 18%", "motion": "stretches Mn–Se"}, {"frequency_cm-1": 145, "symmetry": "Au", "relative_intensity": null, "raman_active": false, "kinetic_energy": "Mn 62%, Se 38%", "motion": "stretches Mn–Se"}, {"frequency_cm-1": 145, "symmetry": "B1g", "relative_intensity": null, "raman_active": true, "kinetic_energy": "Se 87%"}, {"frequency_cm-1": 146, "symmetry": "B3u (∥ a)", "relative_intensity": 16, "raman_active": false, "kinetic_energy": "Se 54%, Mn 45%", "motion": "stretches Mn–Se"}, {"frequency_cm-1": 147, "symmetry": "B3g", "relative_intensity": null, "raman_active": true, "kinetic_energy": "Se 95%"}, {"frequency_cm-1": 147, "symmetry": "B2u (∥ b)", "relative_intensity": 1, "raman_active": false, "kinetic_energy": "Se 67%, Mn 33%", "motion": "stretches Mn–Se"}, {"frequency_cm-1": 150, "symmetry": "B2g", "relative_intensity": null, "raman_active": true, "kinetic_energy": "Se 62%, Mn 33%", "motion": "stretches Mn–Se"}, {"frequency_cm-1": 150, "symmetry": "B1u (∥ c)", "relative_intensity": 100, "raman_active": false, "kinetic_energy": "Se 57%, Mn 35%", "motion": "stretches Mn–Se"}, {"frequency_cm-1": 154, "symmetry": "Ag", "relative_intensity": null, "raman_active": true, "kinetic_energy": "Se 70%, Mn 18%", "motion": "stretches Mn–Se"}, {"frequency_cm-1": 155, "symmetry": "B3u (∥ a)", "relative_intensity": 7, "raman_active": false, "kinetic_energy": "Mn 70%, Se 29%", "motion": "stretches Mn–Se"}, {"frequency_cm-1": 160, "symmetry": "B1u (∥ c)", "relative_intensity": 6, "raman_active": false, "kinetic_energy": "Se 50%, Mn 47%", "motion": "stretches Mn–Se"}, {"frequency_cm-1": 164, "symmetry": "B2g", "relative_intensity": null, "raman_active": true, "kinetic_energy": "Se 52%, Mn 39%", "motion": "stretches Mn–Se"}, {"frequency_cm-1": 168, "symmetry": "B3u (∥ a)", "relative_intensity": 25, "raman_active": false, "kinetic_energy": "Mn 52%, Se 46%", "motion": "stretches Mn–Se"}, {"frequency_cm-1": 177, "symmetry": "B1u (∥ c)", "relative_intensity": 10, "raman_active": false, "kinetic_energy": "Se 50%, Mn 48%"}, {"frequency_cm-1": 181, "symmetry": "Ag", "relative_intensity": null, "raman_active": true, "kinetic_energy": "Mn 54%, Se 39%", "motion": "stretches Mn–Se"}, {"frequency_cm-1": 183, "symmetry": "B3u (∥ a)", "relative_intensity": 17, "raman_active": false, "kinetic_energy": "Se 59%, Mn 41%"}, {"frequency_cm-1": 190, "symmetry": "B2g", "relative_intensity": null, "raman_active": true, "kinetic_energy": "Se 57%, Mn 41%", "motion": "stretches Mn–Se"}, {"frequency_cm-1": 193, "symmetry": "B1u (∥ c)", "relative_intensity": 24, "raman_active": false, "kinetic_energy": "Se 51%, Mn 45%", "motion": "stretches Mn–Se"}, {"frequency_cm-1": 195, "symmetry": "B3u (∥ a)", "relative_intensity": 12, "raman_active": false, "kinetic_energy": "Mn 56%, Se 36%", "motion": "stretches Mn–Se"}, {"frequency_cm-1": 196, "symmetry": "Au", "relative_intensity": null, "raman_active": false, "kinetic_energy": "Mn 64%, Se 36%", "motion": "stretches Mn–Se"}, {"frequency_cm-1": 196, "symmetry": "B2u (∥ b)", "relative_intensity": 40, "raman_active": false, "kinetic_energy": "Mn 62%, Se 37%", "motion": "stretches Mn–Se"}, {"frequency_cm-1": 198, "symmetry": "Ag", "relative_intensity": null, "raman_active": true, "kinetic_energy": "Se 99%", "motion": "stretches Sn–Se"}, {"frequency_cm-1": 205, "symmetry": "B2g", "relative_intensity": null, "raman_active": true, "kinetic_energy": "Se 76%, Mn 24%", "motion": "stretches Mn–Se"}, {"frequency_cm-1": 218, "symmetry": "B3u (∥ a)", "relative_intensity": 10, "raman_active": false, "kinetic_energy": "Mn 49%, Se 49%", "motion": "stretches Mn–Se"}, {"frequency_cm-1": 221, "symmetry": "B1u (∥ c)", "relative_intensity": 16, "raman_active": false, "kinetic_energy": "Mn 54%, Se 43%", "motion": "stretches Mn–Se"}, {"frequency_cm-1": 227, "symmetry": "Ag", "relative_intensity": null, "raman_active": true, "kinetic_energy": "Se 62%, Sn 38%", "motion": "stretches Sn–Se"}, {"frequency_cm-1": 228, "symmetry": "B2g", "relative_intensity": null, "raman_active": true, "kinetic_energy": "Se 61%, Sn 39%", "motion": "stretches Sn–Se"}, {"frequency_cm-1": 228, "symmetry": "B3g", "relative_intensity": null, "raman_active": true, "kinetic_energy": "Se 59%, Sn 41%", "motion": "stretches Sn–Se"}, {"frequency_cm-1": 229, "symmetry": "B2u (∥ b)", "relative_intensity": 48, "raman_active": false, "kinetic_energy": "Se 59%, Sn 39%", "motion": "stretches Sn–Se"}, {"frequency_cm-1": 233, "symmetry": "B1g", "relative_intensity": null, "raman_active": true, "kinetic_energy": "Se 57%, Sn 42%", "motion": "stretches Sn–Se"}, {"frequency_cm-1": 236, "symmetry": "Au", "relative_intensity": null, "raman_active": false, "kinetic_energy": "Se 54%, Sn 40%", "motion": "stretches Sn–Se"}, {"frequency_cm-1": 239, "symmetry": "B3u (∥ a)", "relative_intensity": 39, "raman_active": false, "kinetic_energy": "Se 58%, Sn 35%", "motion": "stretches Sn–Se"}, {"frequency_cm-1": 251, "symmetry": "B1u (∥ c)", "relative_intensity": 0, "raman_active": false, "kinetic_energy": "Se 56%, Sn 34%", "motion": "stretches Sn–Se"}, {"frequency_cm-1": 259, "symmetry": "B1u (∥ c)", "relative_intensity": 42, "raman_active": false, "kinetic_energy": "Se 58%, Sn 41%", "motion": "stretches Sn–Se"}, {"frequency_cm-1": 260, "symmetry": "Ag", "relative_intensity": null, "raman_active": true, "kinetic_energy": "Se 60%, Sn 40%", "motion": "stretches Sn–Se"}, {"frequency_cm-1": 260, "symmetry": "B2g", "relative_intensity": null, "raman_active": true, "kinetic_energy": "Se 58%, Sn 41%", "motion": "stretches Sn–Se"}, {"frequency_cm-1": 261, "symmetry": "B3u (∥ a)", "relative_intensity": 0, "raman_active": false, "kinetic_energy": "Se 54%, Sn 45%", "motion": "stretches Sn–Se"}]}, "ground_state": {"method": "r²SCAN+rVV10", "program": "dft", "energy_above_hull_meV_per_atom": 35, "magnetic_order": "antiferromagnetic"}, "notes_on_the_results": {"notes": ["HSE06 gave no electronic permittivity. One of its runs stopped before its end. So PBEsol stood in for HSE06, with a U of 3.9 eV on Mn. In our tests PBEsol+U's value was 8 to 34% above HSE06's in seven magnets, and 81% in one with a narrow gap, so it doesn't compare well with another crystal's in HSE06.", "The Born charges, as means over directions and each element's atoms, are 2.67 for Mn, 2.88 for Sn and −2.05 for Se. A line's dipole needn't follow from the mean Born charges, since their principal values run from 1.81 to 3.08 for Mn, from 2.37 to 3.69 for Sn and from −2.73 to −1.31 for Se."]}, "run_times": {"this_property": ["r²SCAN+rVV10 finite-difference Γ-point phonons with their ground state (28 atoms, 72 k-points, spin-polarised): 45 min on 16 vCPUs (AMD EPYC).", "r²SCAN+rVV10 single point with Berry-phase polarisation, 26 runs (28 atoms, 90 k-points, spin-polarised): 46 s to 2.3 min each on 16 vCPUs (AMD EPYC), summing to 45 min.", "HSE06 single point (28 atoms, 18 k-points, spin-polarised): 1.9 min on 16 vCPUs (AMD EPYC).", "HSE06 DFPT permittivity and Born charges with their ground state, unfinished (28 atoms, 18 k-points, spin-polarised): 10 h on 32 vCPUs (AMD EPYC).", "PBEsol+U single point (28 atoms, 18 k-points, spin-polarised): 24 s on 4 vCPUs (AMD EPYC).", "PBEsol+U single point (28 atoms, 72 k-points, spin-polarised): 28 s on 16 vCPUs (AMD EPYC).", "PBEsol+U single point with band energies, 3 runs (28 atoms, 72 k-points, spin-polarised): from 20 s (bands at 10 k-points) to 1.9 min (bands at 95 k-points) on 16 vCPUs (AMD EPYC), summing to 3.2 min.", "PBEsol+U DFPT permittivity and Born charges with their ground state (28 atoms, 72 k-points, further k-points of its own for the field's response, spin-polarised): 15 min on 16 vCPUs (AMD EPYC).", "Together these used 349 vCPU-hours."]}}